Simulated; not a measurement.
{"formula": "Cs3Y2PaS6", "space_group": "C2/m", "property": "relaxed structure and formation energy", "method": {"name": "r²SCAN+rVV10", "program": "dft", "known_error": "On compounds of Pa to Cm in our tests, with or without rVV10, it missed over 50 measured formation enthalpies by 0.07 to 0.08 eV per atom and 147 volumes by 2.2% on average. Its competing phases and elements may have used any of our builds. Put on one zero, their energies agreed within 0.13 meV per atom in nine of ten, but about one magnetic run in fifty ended in another state."}, "notes": ["A learned potential took the relaxation's first steps, and DFT finished it. No distortion of lower symmetry was looked for, except any that an order of spins or orbitals brings, so the crystal may be unstable against one.", "The values with spin–orbit coupling rest on a further run, with no atom moved and the spins started along c. All the others leave it out. With Pa to Cm we haven't tested the coupling's effect on the formation energy against measurement, and it can differ much between functionals and between programs.", "The hull is built from a list of measured and predicted phases of these elements, in the same method. Most of those were relaxed by a learned potential and then loosely by DFT, which in a few left the potential's cell as it was.", "In our tests the cohesive energies of 22 transition metals missed by 0.4 eV per atom on average, and a compound carries its elements' errors in proportion.", "In our tests the cohesive energies of Th to Cm missed by up to 1 eV per atom.", "The states at the Fermi level are averaged over about 0.1 eV.", "A label such as Cs1 counts that element's sites, in the structure's order.", "The formation energy is relative to bcc Cs, hcp Y (ferromagnetic in r²SCAN+rVV10, unlike the real metal; the moments lower that metal by about 40 meV per Y atom), tetragonal Pa and orthorhombic S₈.", "Our list of phases has no other structure of this formula, so none was compared.", "Few compounds of Pa have been made, so a missing competing phase is likelier than usual.", "A partly filled 5f shell has several states in r²SCAN, and a calculation can end in one that is up to 0.1 eV per atom above the lowest, with another gap and another ranking of the magnetic orders.", "The moments on protactinium are the spins alone, without the orbital moment, which opposes the spin and is usually as large or larger. The real moments on protactinium, and their order, may be quite different, or they may vanish.", "Protactinium has no stable isotope, so this crystal is radioactive.", "r²SCAN puts the filled 5f levels of protactinium too high and the empty ones too low, which can close a gap.", "r²SCAN+rVV10 can give a metal moments that are too large, or that the real one lacks, and can choose the wrong order."], "structure": {"cell": {"a": 7.036, "b": 12.187, "c": 8.377, "beta": 106.26}, "sites": [["Cs", "2a", 0, 0, 0], ["Cs", "4g", 0, 0.3321, 0], ["Y", "4h", 0, 0.1666, 0.5], ["Pa", "2d", 0, 0.5, 0.5], ["S", "4i", 0.2291, 0, 0.6849], ["S", "8j", 0.2278, 0.3337, 0.6844]], "relaxed_in": "r²SCAN+rVV10", "before_relaxation": {"source": "a calculated one from the Alexandria database", "space_group": "C2/m", "cell": {"a": 7.101, "b": 12.298, "c": 8.434, "beta": 106.29}, "sites": [["Cs", "2a", 0, 0, 0], ["Cs", "4g", 0, 0.3317, 0], ["Y", "4h", 0, 0.1665, 0.5], ["Pa", "2d", 0, 0.5, 0.5], ["S", "4i", 0.2312, 0, 0.6831], ["S", "8j", 0.2258, 0.335, 0.6825]]}}, "values": {"formation_energy_eV_per_atom": -2.014, "energy_above_hull_meV_per_atom": 23, "cohesive_energy_eV_per_atom": 5.04, "band_gap_eV": 0.0, "states_at_fermi_level_per_eV_per_atom": 0.45, "unenhanced_sommerfeld_coefficient_mJ_per_K2_per_mol_of_atoms": 1.06, "density_g_per_cm3": 4.82, "volume_Å3_per_atom": 28.73, "magnetic_order": "antiferromagnetic", "kind_of_order_is_decided_in_this_method": true, "net_moment_μB_per_formula_unit": 0.0, "formation_energy_with_spin_orbit_eV_per_atom": -2.014, "band_gap_with_spin_orbit_eV": 0.0, "states_at_fermi_level_with_spin_orbit_per_eV_per_atom": 0.46, "dimensions_of_bonding": 3, "is_polar": false, "nearest_neighbours_Å": {"Pa–S": 2.77, "Y–S": 2.78, "Cs–S": 3.45}, "neighbours": {"Cs1": "6 S (4 at 3.45 and 2 at 3.46 Å)", "Cs2": "6 S (4 at 3.45 and 2 at 3.46 Å)", "Y": "6 S at 2.78 Å [YS₆ octahedron, angles 86 to 94°]", "Pa": "6 S at 2.77 Å [PaS₆ octahedron, angles 86 to 94°]", "S1": "1 Pa at 2.77 Å, 2 Y at 2.78 Å and 3 Cs at 3.46 Å", "S2": "1 Pa at 2.77 Å, 2 Y at 2.78 Å and 3 Cs at 3.45 Å"}, "lowest_mixture_of_other_formulas": [{"formula": "CsYS2", "space_group": "P6_3/mmc", "share_of_atoms": 0.667, "formation_energy_eV_per_atom": -2.181, "structure_is_by_analogy": true}, {"formula": "Cs2PaS3", "space_group": "C2/m", "share_of_atoms": 0.25, "formation_energy_eV_per_atom": -1.747, "structure_is_by_analogy": true}, {"formula": "PaS", "space_group": "Fm-3m", "share_of_atoms": 0.083, "formation_energy_eV_per_atom": -1.753, "structure_is_by_analogy": true}], "energy_above_that_mixture_meV_per_atom": 23}, "notes_on_the_results": {"notes": ["Through its 6 S, Y shares edges with 3 Y and 3 Pa. Through its 6 S, Pa shares edges with 6 Y. That count leaves out Cs."]}, "run_times": {"relaxation_and_ground_state": ["The learned potential PET-MAD, first guess at the structure, which DFT may not use (12 atoms): 10 s on 4 vCPUs (AMD EPYC).", "r²SCAN+rVV10 single point (12 atoms, 30 k-points, spin-polarised): 21 s on 4 vCPUs (Intel Xeon).", "r²SCAN+rVV10 single point, 13 runs: from 13 s (12 atoms, 180 k-points, light settings) to 2.3 min (24 atoms, 90 k-points, spin-polarised, light settings) on 16 vCPUs, summing to 9.6 min.", "r²SCAN+rVV10 relaxation (12 atoms, 108 k-points, spin-polarised, 4 steps): 27 s on 16 vCPUs (Intel Xeon).", "r²SCAN+rVV10 single point with band energies (24 atoms, 147 k-points, bands at 103 k-points, spin-polarised): 62 s on 16 vCPUs (Intel Xeon).", "r²SCAN+rVV10 single point with density of states (24 atoms, 30 k-points, 240-point k-mesh for the density of states, spin-polarised): 61 s on 16 vCPUs (Intel Xeon).", "r²SCAN+rVV10+SOC single point with density of states (24 atoms, 30 k-points, 240-point k-mesh for the density of states): 2.0 min on 16 vCPUs (Intel Xeon).", "Together these used 3.8 vCPU-hours."]}}